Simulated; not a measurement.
{"formula": "Sr2LaCu6", "space_group": "P6/mmm", "property": "relaxed structure and formation energy", "method": {"name": "r²SCAN", "program": "dft", "known_error": "On alloys and other crystals with few anions or none in our tests, it missed measured formation enthalpies by 0.05 eV per atom and volumes by 1.5% on average. Its competing phases and elements may have used any of our builds. Put on one zero, their energies agreed within 0.13 meV per atom in nine of ten, but about one magnetic run in fifty ended in another state."}, "notes": ["A learned potential took the relaxation's first steps, and DFT finished it. No distortion of lower symmetry was looked for, except any that an order of spins or orbitals brings, so the crystal may be unstable against one.", "The hull is built from a list of measured and predicted phases of these elements, in the same method. Most of those were relaxed by a learned potential and then loosely by DFT, which in a few left the potential's cell as it was.", "In our tests the cohesive energies of 22 transition metals missed by 0.4 eV per atom on average, and a compound carries its elements' errors in proportion.", "The states at the Fermi level are averaged over about 0.1 eV.", "The formation energy is relative to fcc Sr (ferromagnetic in r²SCAN, unlike the real metal; the moments lower that metal by about 8 meV per Sr atom), double hcp La and fcc Cu.", "Our list of phases has no other structure of this formula, so none was compared."], "values": {"formation_energy_eV_per_atom": -0.072, "energy_above_hull_meV_per_atom": 44, "cohesive_energy_eV_per_atom": 3.5, "band_gap_eV": 0.0, "states_at_fermi_level_per_eV_per_atom": 0.62, "unenhanced_sommerfeld_coefficient_mJ_per_K2_per_mol_of_atoms": 1.45, "density_g_per_cm3": 5.95, "volume_Å3_per_atom": 21.56, "magnetic_order": "none", "dimensions_of_bonding": 3, "is_polar": false, "nearest_neighbours_Å": {"Cu–Cu": 2.44, "La–Cu": 3.19, "Sr–Cu": 3.21}, "neighbours": {"Sr": "12 Cu at 3.21 Å", "La": "12 Cu at 3.19 Å", "Cu": "3 Cu (2 at 2.44 and 1 at 2.50 Å), 2 La at 3.19 Å and 4 Sr at 3.21 Å"}, "lowest_mixture_of_other_formulas": [{"formula": "LaCu5", "space_group": "P6/mmm", "share_of_atoms": 0.444, "formation_energy_eV_per_atom": -0.137, "structure_is_from": "the Materials Project"}, {"formula": "SrCu", "space_group": "P6_3/mmc", "share_of_atoms": 0.444, "formation_energy_eV_per_atom": -0.076, "structure_is_from": "the Materials Project"}, {"formula": "LaCu2", "space_group": "P6/mmm", "share_of_atoms": 0.111, "formation_energy_eV_per_atom": -0.195, "structure_is_from": "the Materials Project"}], "energy_above_that_mixture_meV_per_atom": 44}, "structure": {"cell": {"a": 7.381, "c": 4.113}, "sites": [["Sr", "2c", "1/3", "2/3", 0], ["La", "1a", 0, 0, 0], ["Cu", "6k", 0.3305, 0, 0.5]], "relaxed_in": "r²SCAN", "before_relaxation": {"source": "a guess, made by putting other elements into a known structure and scaling its cell", "space_group": "P6/mmm", "cell": {"a": 7.585, "c": 3.952}, "sites": [["Sr", "2c", "1/3", "2/3", 0], ["La", "1a", 0, 0, 0], ["Cu", "6k", 0.3344, 0, 0.5]]}}, "notes_on_the_results": {"notes": ["No lower state came from starting with parallel spins."]}, "run_times": {"relaxation_and_ground_state": ["The learned potential PET-MAD, first guess at the structure, which DFT may not use (9 atoms): 15 s on 4 vCPUs (AMD EPYC).", "r²SCAN single point, 5 runs (9 atoms): from 12 s (225 k-points, spin-polarised, light settings) to 27 s (588 k-points) on 4 vCPUs (AMD EPYC), summing to 93 s.", "r²SCAN relaxation (9 atoms, 225 k-points, 5 steps): 21 s on 4 vCPUs (AMD EPYC).", "r²SCAN relaxation (9 atoms, 588 k-points, 5 steps): 15 s on 16 vCPUs (AMD EPYC).", "r²SCAN single point with band energies (9 atoms, 270 k-points, bands at 120 k-points): 11 s on 16 vCPUs (AMD EPYC).", "Together these used 16 vCPU-minutes."]}}